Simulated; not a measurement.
{"formula": "NH4Ga(NH3)F4", "space_group": "C2/m", "property": "surface energy and band edges", "of": {"face": "(1 1 0)", "termination": "H, with H at 0.12 Å and NH2 at 0.39 Å beneath it as cut"}, "method": {"name": "r²SCAN+rVV10 on a slab, with HSE06 for the band edges that are marked so", "program": "dft", "known_error": "In our tests on ten faces, ionisation energies were on average 0.4 eV off in HSE06 and 0.8 in r²SCAN, and up to 1.1 and 1.7 too low (MgO), and seven faces' affinities 0.3 and 0.4 eV off on average, and up to 0.9 and 1.2; the surface energy is untested."}, "notes": ["Layers, chains or molecules can stay where the learned potential left them, with forces under the limit, so the outer atoms' moves are unsure.", "The slab is bare and stoichiometric. A learned potential (PET-OMat) chose its cut and starting positions, from which r²SCAN+rVV10 relaxed it, with its middle held. A reconstruction may have been missed.", "The remaining notes are on the crystal's structure and ground state.", "The gap in r²SCAN+rVV10 is typically 20 to 30% too narrow, by our tests."], "caution": "Some of these results are doubtful; see the notes after them.", "structure": {"cell": {"a": 10.139, "b": 6.488, "c": 7.386, "beta": 115.85}, "sites": [["Ga", "2a", 0, 0, 0], ["Ga", "2c", 0, 0, 0.5], ["N", "4i", 0.2115, 0, 0.0472], ["N", "4i", 0.376, 0, 0.6507], ["H", "4i", 0.2214, 0, 0.916], ["H", "4i", 0.4045, 0, 0.5351], ["H", "4i", 0.4636, 0, 0.7898], ["H", "8j", 0.1868, 0.3731, 0.3589], ["H", "8j", 0.2353, 0.3741, 0.8701], ["F", "4g", 0, 0.2862, 0], ["F", "4i", 0.0777, 0, 0.3018], ["F", "8j", 0.1355, 0.2061, 0.6455]], "relaxed_in": "r²SCAN+rVV10", "starting_structure": "a calculated one from the Materials Project", "slab": {"atoms": 84, "thickness_A": 15.9, "surface_cell": {"a": 6.02, "b": 7.39, "gamma": 111.5}}}, "values": {"surface_energy_J_per_m2": null, "ionisation_energy_eV": 7.24, "electron_affinity_eV": 1.24, "ionisation_energy_hse06_eV": 8.11, "electron_affinity_hse06_eV": 0.78, "gap_at_face_eV": 6.01, "tensile_surface_stress_averaged_over_directions_N_per_m": 0.2, "outer_atoms_move_out_from_slab_middle_A": {"H": -0.53}}, "ground_state": {"method": "r²SCAN+rVV10", "program": "dft", "energy_above_hull_meV_per_atom": 5, "magnetic_order": "none"}, "notes_on_the_results": {"notes": ["Relaxed in a learned potential, the crystal would itself distort in this face's cell. That may have lowered the surface energy by up to 0.19 J/m², so it isn't given as a value. The slab's free planes may have distorted too, so its other values are less sure.", "The gap is wider than any in our tests, so the band edges may be off by more than in those.", "The cut breaks only long contacts and hydrogen bonds, 4.8 H–F (1.87 Å) and 9.7 H···F (1.99 to 2.26 Å) per nm², for the two new faces together."]}, "run_times": {"this_property": ["The learned potential PET-OMat, first guess at the structure, which DFT may not use (28 atoms): 16 s on 4 vCPUs (AMD EPYC).", "The learned potential PET-OMat, screening and relaxations of candidate slabs, 4 runs: from 5.7 min (at most 128 atoms, 1 face) to 16 min (at most 128 atoms, 12 faces) on 16 vCPUs (AMD EPYC), summing to 40 min.", "r²SCAN+rVV10 relaxation in a fixed cell, 5 runs (cell with vacuum): from 20 s (56 atoms, 9 k-points, 7 steps) to 90 s (168 atoms, 6 k-points, 13 steps) on 16 vCPUs (AMD EPYC), summing to 3.5 min.", "r²SCAN+rVV10 single point, 9 runs: from 6 s (28 atoms, 64 k-points) to 49 s (168 atoms, 8 k-points, cell with vacuum) on 16 vCPUs (AMD EPYC), summing to 2.5 min.", "r²SCAN+rVV10 single point with band energies, 2 runs (cell with vacuum): 31 s (84 atoms, 12 k-points, bands at 20 k-points) and 82 s (168 atoms, 8 k-points, bands at 17 k-points) on 16 vCPUs (AMD EPYC).", "r²SCAN+rVV10 single point with band energies, 2 runs (28 atoms, bands at 1 k-point): 8 s (3×3×3 k-mesh) and 9 s (36 k-points) on 4 vCPUs (AMD EPYC).", "HSE06 single point with band energies (28 atoms, 3×3×3 k-mesh, bands at 1 k-point): 10 s on 16 vCPUs (AMD EPYC).", "HSE06 single point (56 atoms, 4 k-points, cell with vacuum): 23 s on 16 vCPUs (AMD EPYC).", "Together these used 13 vCPU-hours.", "These runs were for 3 cuts of its faces together."]}}